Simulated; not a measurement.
{"formula": "K3MgMn2Cl9", "space_group": "P-3m1", "property": "relaxed structure and formation energy", "method": {"name": "r²SCAN+U+rVV10 (U = 1.7 eV on Mn)", "program": "dft", "known_error": "On oxides and halides with a U in our tests, it missed measured formation enthalpies by 0.03 eV per atom and volumes by 2% on average. Its competing phases and elements may have used any of our builds. Put on one zero, their energies agreed within 0.13 meV per atom in nine of ten, but about one magnetic run in fifty ended in another state."}, "notes": ["A learned potential took the relaxation's first steps, and DFT finished it. No distortion of lower symmetry was looked for, except any that an order of spins or orbitals brings, so the crystal may be unstable against one.", "The hull is built from a list of measured and predicted phases of these elements, in the same method. Most of those were relaxed by a learned potential and then loosely by DFT, which in a few left the potential's cell as it was.", "The energies of the metals with a U, and of O₂, F₂ and Cl₂, each have a shift that is fitted to measured formation enthalpies.", "A label such as K1 counts that element's sites, in the structure's order.", "The formation energy is relative to bcc K, hcp Mg, Mn's fitted energy and Cl₂'s fitted energy.", "Our list of phases has no other structure of this formula, so none was compared.", "In our tests on five chlorides and bromides, the gap in r²SCAN with a U was up to 1.5 eV too narrow.", "r²SCAN+U+rVV10 can choose the wrong magnetic order, or give one to a crystal that really has none."], "values": {"formation_energy_eV_per_atom": -1.992, "energy_above_hull_meV_per_atom": 29, "band_gap_eV": 4.78, "gap_is_direct": false, "least_direct_gap_eV": 4.82, "density_g_per_cm3": 2.56, "volume_Å3_per_atom": 24.65, "magnetic_order": "antiferromagnetic", "kind_of_order_is_decided_in_this_method": true, "net_moment_μB_per_formula_unit": 0.0, "dimensions_of_bonding": 3, "is_polar": false, "nearest_neighbours_Å": {"Mg–Cl": 2.47, "Mn–Cl": 2.5, "K–Cl": 3.52}, "neighbours": {"K1": "12 Cl at 3.52 Å [KCl₁₂ cuboctahedron]", "K2": "12 Cl at 3.52 Å [KCl₁₂ cuboctahedron]", "Mg": "6 Cl at 2.47 Å [MgCl₆ octahedron]", "Mn": "6 Cl at 2.50 Å [MnCl₆ octahedron]", "Cl1": "2 Mn at 2.50 Å (180° apart) and 4 K at 3.52 Å", "Cl2": "1 Mg at 2.47 Å, 1 Mn at 2.50 Å and 4 K at 3.52 Å"}, "lowest_mixture_of_other_formulas": [{"formula": "KMnCl3", "space_group": "Pnma", "share_of_atoms": 0.667, "formation_energy_eV_per_atom": -1.919, "structure_is_from": "the Materials Project"}, {"formula": "KMgCl3", "space_group": "Pnma", "share_of_atoms": 0.333, "formation_energy_eV_per_atom": -2.224, "structure_is_from": "Alexandria"}], "energy_above_that_mixture_meV_per_atom": 29}, "structure": {"cell": {"a": 7.038, "c": 8.62}, "sites": [["K", "1a", 0, 0, 0], ["K", "2d", "1/3", "2/3", 0.3336], ["Mg", "1b", 0, 0, 0.5], ["Mn", "2d", "1/3", "2/3", 0.8319], ["Cl", "3e", 0.5, 0, 0], ["Cl", "6i", 0.1655, 0.8345, 0.6652]], "relaxed_in": "r²SCAN+U+rVV10 (U = 1.7 eV on Mn)", "before_relaxation": {"source": "a calculated one from the Alexandria database", "space_group": "P-3m1", "cell": {"a": 7.131, "c": 8.734}, "sites": [["K", "1a", 0, 0, 0], ["K", "2d", "1/3", "2/3", 0.332], ["Mg", "1b", 0, 0, 0.5], ["Mn", "2d", "1/3", "2/3", 0.8315], ["Cl", "3e", 0.5, 0, 0], ["Cl", "6i", 0.1661, 0.8339, 0.6658]]}}, "notes_on_the_results": {"notes": ["Through its 6 Cl, Mg shares corners with 6 Mn. Through its 6 Cl, Mn shares corners with 3 Mg and 3 Mn (Mn–Cl–Mn 180°). That count leaves out K.", "Occupations of the d shells' natural orbitals, out of 1 for each spin, with U = 1.7 eV on Mn: Mn, majority 1.00 × 3, 0.99 × 2 and minority 0.10 × 2, 0.03 × 3.", "The band gap is indirect, from A to Γ. The least direct gap lies at Γ."]}, "run_times": {"relaxation_and_ground_state": ["The learned potential PET-OMat, first guess at the structure, which DFT may not use (15 atoms): 9 s on 4 vCPUs (AMD EPYC).", "r²SCAN+U+rVV10 single point, 7 runs (spin-polarised): from 15 s (15 atoms, 36 k-points, light settings) to 26 s (30 atoms, 9 k-points, light settings) on 4 vCPUs (Intel Xeon), summing to 2.5 min.", "r²SCAN+U+rVV10 single point, 4 runs (30 atoms, spin-polarised, light settings): from 6 s (24 k-points) to 20 s (18 k-points) on 16 vCPUs, summing to 41 s.", "r²SCAN+U+rVV10 relaxation, 3 runs (15 atoms, spin-polarised): from 10 s (135 k-points, 4 steps) to 20 s (36 k-points, 5 steps) on 16 vCPUs, summing to 45 s.", "r²SCAN+U+rVV10 single point with band energies, 2 runs (15 atoms, 135 k-points, spin-polarised): 7 s (bands at 6 k-points) and 34 s (bands at 25 k-points) on 16 vCPUs.", "Together these used 45 vCPU-minutes."]}}